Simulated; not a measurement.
{"formula": "Y4CI5", "space_group": "C2/m", "property": "electric field gradients and quadrupole couplings", "method": {"name": "r²SCAN+rVV10", "program": "dft", "known_error": "In our tests on 74 crystals, 83 quadrupole couplings of various elements lay typically 10% from the measured ones, and within 25% four times in five, though small ones can be far off."}, "notes": ["The gradients are for atoms at rest. Vzz is the tensor's principal value of largest size. A coupling is the size of eQVzz/h, for the isotope's tabulated quadrupole moment Q (Stone, IAEA, INDC(NDS)-0833, 2021). A site's number counts its element's sites in the structure's order.", "Spin–orbit coupling is left out, which can move the gradients at and beside I. In our tests it moved some heavy elements' by next to nothing, and Bi's in Bi₂Se₃ by over half."], "caution": "Some of these results are doubtful; see the notes after them.", "structure": {"cell": {"a": 18.557, "b": 3.958, "c": 8.494, "beta": 103.07}, "sites": [["Y", "4i", 0.1332, 0, 0.0671], ["Y", "4i", 0.4996, 0, 0.1905], ["C", "2a", 0, 0, 0], ["I", "2c", 0, 0, 0.5], ["I", "4i", 0.3294, 0, 0.1807], ["I", "4i", 0.3332, 0, 0.6529]], "relaxed_in": "r²SCAN+rVV10", "starting_structure": "a calculated one from the Materials Project"}, "values": {"sites": {"Y1": {"Vzz_1e21_V_per_m2": 2.91, "asymmetry": 0.4}, "Y2": {"Vzz_1e21_V_per_m2": 3.7, "asymmetry": 0.65}, "C": {"Vzz_1e21_V_per_m2": -1.03, "asymmetry": 0.23}, "I1": {"Vzz_1e21_V_per_m2": -26.0, "asymmetry": 0.84, "Vzz_axis": "at 89° to its shortest bond (to Y)", "isotope": "127I", "quadrupole_coupling_size_MHz": 432, "highest_NQR_line_MHz": 117}, "I2": {"Vzz_1e21_V_per_m2": 13.7, "asymmetry": 0.17, "Vzz_axis": "at 60° to its shortest bond (to Y)", "isotope": "127I", "quadrupole_coupling_size_MHz": 228, "highest_NQR_line_MHz": 68.1}, "I3": {"Vzz_1e21_V_per_m2": 9.59, "asymmetry": 0.13, "Vzz_axis": "at 50° to its shortest bond (to Y)", "isotope": "127I", "quadrupole_coupling_size_MHz": 159, "highest_NQR_line_MHz": 47.7}}}, "ground_state": {"method": "r²SCAN+rVV10", "program": "dft", "energy_above_hull_meV_per_atom": 0, "magnetic_order": "none"}, "notes_on_the_results": {"notes": ["By Löwdin's projections, I1's p orbital along the axis of Vzz holds 1.91 electrons, and the two across it 1.74 each on average; I2's p orbital along the axis of Vzz holds 1.70 electrons, and the two across it 1.78 each on average; I3's p orbital along the axis of Vzz holds 1.71 electrons, and the two across it 1.77 each on average. These counts move charge from anions to cations, so they compare only between sites with like neighbours, and to about 0.03 electron. In our tests an imbalance of under 0.2 electron followed the gradient poorly.", "At Y1, Y2 and C, a coarser mesh of k-points may change the gradient by up to a quarter, or by 0.04 × 10²¹ V/m² where it is small.", "Where the asymmetry is near 1, Vzz's sign and axis say little."]}, "run_times": {"this_property": ["r²SCAN+rVV10 single point with electric field gradients, 2 runs (10 atoms): 26 s (648 k-points) and 41 s (1,470 k-points) on 16 vCPUs (AMD EPYC).", "r²SCAN+rVV10 single point (10 atoms, 360 k-points): 20 s on 16 vCPUs (AMD EPYC).", "Together these used 23 vCPU-minutes."]}}